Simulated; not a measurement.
{"formula": "Ge2VO6", "space_group": "C2/c", "property": "effective masses", "method": {"name": "r²SCAN+U without spin–orbit coupling or phonons, as the bare bands' conductivity masses, averaged over each edge's carriers at 300 K", "program": "The DFT code and BoltzTraP2 26.3.1"}, "notes": ["A carrier's mass is the harmonic mean over directions.", "The distance to the next band is the least at one k-point, among the states within 0.1 eV of the edge.", "A density-of-states mass is that of one band with both spins which would hold as many carriers.", "The moments are held in their order, which a real crystal may have lost at 300 K. Another order, even of nearly the same energy, can halve or double a heavy mass.", "These masses can depend strongly on the U, and with the same U two codes differed by a quarter in one of our tests. Real carriers in such a crystal may hop as small polarons, which are left out.", "Coordinates of k are in the reciprocal axes of the conventional cell.", "The remaining notes are on the crystal's structure and ground state.", "r²SCAN+U can choose the wrong magnetic order, or give one to a crystal that really has none.", "A U can give moments to a compound with one d electron that really has none, as it does the metal SrVO₃, and VO₂, whose ions really pair."], "caution": "Some of these results are doubtful; see the notes after them.", "values": {"electron_mass_mₑ": 9.4, "electron_masses_by_direction_mₑ": {"along b": 7.0, "at 4° from a": 7.8, "at 4° from the normal to the ab plane": 20}, "electron_density_of_states_mass_mₑ": 8.8, "effective_density_of_conduction_states_at_300_K_per_cm3": 6.6e+20, "conduction_bottom_at": "near k = (0, 0.78, 0)", "distance_to_the_next_conduction_band_of_its_spin_eV": 0.0, "distance_to_the_conduction_bottom_of_the_other_spin_eV": 0.74, "hole_mass_mₑ": 7.4, "hole_masses_by_direction_mₑ": {"along b": 3.8, "at 23° from c": 9.5, "at 23° from the normal to the bc plane": 27}, "hole_density_of_states_mass_mₑ": 5.2, "effective_density_of_valence_states_at_300_K_per_cm3": 3e+20, "valence_top_at": "Γ", "distance_to_the_next_valence_band_of_its_spin_eV": 0.05, "distance_to_the_valence_top_of_the_other_spin_eV": 1.59}, "structure": {"cell": {"a": 9.955, "b": 8.81, "c": 5.516, "beta": 110.53}, "sites": [["Ge", "8f", 0.2036, 0.088, 0.2658], ["V", "4e", 0, 0.3989, 0.25], ["O", "8f", 0.1067, 0.4307, 0.6153], ["O", "8f", 0.1327, 0.0221, 0.9511], ["O", "8f", 0.1455, 0.2762, 0.2422]], "relaxed_in": "r²SCAN+U (U = 1 eV on V)", "starting_structure": "a calculated one from the Alexandria database"}, "ground_state": {"method": "r²SCAN+U", "program": "dft", "energy_above_hull_meV_per_atom": 97, "magnetic_order": "ferromagnetic"}, "notes_on_the_results": {"notes": ["The gap of these bands, 1.14 eV, is well under HSE06's, 2.82, but HSE06 can overstate the gaps of such compounds, so either may be the nearer.", "The remaining notes are on the crystal's structure and ground state.", "The crystal lies 97 meV per atom above another structure of this formula, one from our own calculations in space group P4_2/mnm."], "on_the_method": {"known_error": "We have no test on magnets or on bands as narrow as its electrons' and holes', whose masses depend strongly on the functional and the U, and whose real carriers often hop as small polarons."}}, "run_times": {"this_property": ["r²SCAN+U single point with band energies, 6 runs (18 atoms, 240 k-points, spin-polarised): from 16 s (bands at 1 k-point) to 47 s (bands at 320 k-points) on 16 vCPUs (AMD EPYC), summing to 3.1 min.", "BoltzTraP2, band interpolation and Boltzmann transport (18 atoms, 6 bands, 413 irreducible k-points): 6 s on 4 vCPUs (AMD EPYC).", "Together these used 51 vCPU-minutes."]}}